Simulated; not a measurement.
{"formula": "ZnFeIrO6", "space_group": "P-31c", "property": "surface energy and band edges", "of": {"face": "(1 0 -1 2)", "termination": "O, with 2 O at 1.12 Å, O at 1.42 Å and FeIr at 1.77 Å beneath it as cut"}, "method": {"name": "r²SCAN on a slab, with HSE06 for the band edges that are marked so", "program": "dft", "known_error": "Magnets with a gap are untested, and on ten faces of other crystals ionisation energies were on average 0.8 eV too low in r²SCAN and 0.4 eV off in HSE06, and up to 1.7 and 1.1 too low."}, "notes": ["The slab was started in the crystal's magnetic order, and no other was tried at the face.", "The band edges given are the crystal's own.", "The surface stress is rough: in our test on one face of a metal, it went from 0.8 to 1.9 N/m with the mesh and the thickness.", "The moments are sizes, for each element's outermost atoms, however deep those lie. Each is within a sphere whose radius is about 0.4 of its atom's shortest bond, so a change in that bond at the face changes the value by that alone.", "The cut isn't flat, but goes round some atoms.", "The cut breaks 9.9 Zn–O (2.10 Å) and 6.6 Fe–O (1.85 Å) bonds per nm², for the two new faces together.", "The slab's atoms weren't shaken in DFT, so any distortion that orders the orbitals at the face may have been missed. In our tests with a U on six faces whose ions have a choice of orbitals, shaking lowered two surface energies, by 12 and 23%.", "The slab is bare and stoichiometric. A learned potential (PET-OMat) chose its cut and starting positions, from which r²SCAN relaxed it, with its middle held. A reconstruction may have been missed.", "The remaining notes are on the crystal's structure and ground state.", "The ground state's two gaps alone don't show whether spin–orbit coupling has inverted the bands.", "With spin–orbit coupling a gap in r²SCAN is usually too narrow, unless the bands are inverted, so it needn't be nearer the real one than the gap without.", "The magnetic orders were compared without spin–orbit coupling, which is strong on Ir, and can change which is lowest.", "r²SCAN can choose the wrong magnetic order, or give one to a crystal that really has none."], "caution": "Some of these results are doubtful; see the notes after them.", "structure": {"cell": {"a": 4.947, "c": 8.722}, "sites": [["Zn", "2b", 0, 0, 0], ["Fe", "2c", "1/3", "2/3", 0.25], ["Ir", "2d", "2/3", "1/3", 0.25], ["O", "12i", -0.0141, 0.3459, 0.634]], "relaxed_in": "r²SCAN", "starting_structure": "a calculated one from the Alexandria database", "slab": {"atoms": 108, "thickness_A": 18.3, "surface_cell": {"a": 4.95, "b": 12.23, "gamma": 90.0}}}, "values": {"surface_energy_J_per_m2": 0.96, "ionisation_energy_eV": 6.79, "electron_affinity_eV": 6.44, "ionisation_energy_hse06_eV": 6.62, "electron_affinity_hse06_eV": 5.88, "work_function_eV": 6.6, "gap_at_face_eV": 0.0, "tensile_surface_stress_averaged_over_directions_N_per_m": 1.5, "outer_atoms_move_out_from_slab_middle_A": {"O": 0.13}, "moment_within_spheres_of_topmost_atoms_μB": {"Fe": 2.72, "Ir": 0.47}, "their_moment_within_spheres_in_the_crystal_μB": {"Fe": 2.06, "Ir": 0.77}}, "ground_state": {"method": "r²SCAN", "program": "dft", "energy_above_hull_meV_per_atom": 60, "magnetic_order": "antiferromagnetic"}, "notes_on_the_results": {"notes": ["The slab has next to no gap. That may be because its faces have states of their own, but also because its d or f electrons have filled other orbitals than in the crystal, so all its values are doubtful.", "HSE06 was run on a mesh that is coarse for a slab with no gap, so its band edges are less sure.", "In r²SCAN+U (U = 2.5 eV on Fe) the crystal has a gap of 0.27 eV. Here it's relaxed and cut without the U, which our slabs keep only for closed shells, or for magnets with a clear gap. The slab's d or f electrons may still have settled in other orbitals than the crystal's, which isn't checked directly.", "The values leave out spin–orbit coupling, which takes the crystal's gap from 0.35 to 0.22 eV, and can move both band edges. If it inverts the bands, the real face may have states that cross the gap.", "The remaining notes are on the crystal's structure and ground state.", "Without a U, the gap in r²SCAN of a compound with moments on an open d shell can be several times too narrow."]}, "run_times": {"this_property": ["The learned potential PET-OMat, first guess at the structure, which DFT may not use (18 atoms): 12 s on 4 vCPUs (AMD EPYC).", "The learned potential PET-OMat, screening and relaxations of candidate slabs, 4 runs: from 1.9 min (at most 96 atoms, 1 face) to 11 min (at most 96 atoms, 11 faces) on 16 vCPUs (AMD EPYC), summing to 23 min.", "r²SCAN single point, 18 runs (spin-polarised): from 20 s (36 atoms, 25 k-points, cell with vacuum) to 8.1 min (90 atoms, 77 k-points, cell with vacuum) on 16 vCPUs (AMD EPYC), summing to 44 min.", "r²SCAN single point (18 atoms, 144 k-points, spin-polarised): 22 s on 4 vCPUs (AMD EPYC).", "r²SCAN relaxation in a fixed cell, 10 runs (spin-polarised, cell with vacuum): from 32 s (36 atoms, 25 k-points, 6 steps) to 5.5 min (108 atoms, 10 k-points, 8 steps) on 16 vCPUs (AMD EPYC), summing to 29 min.", "HSE06 single point with band energies, 2 runs (18 atoms, 48 k-points, bands at 5 k-points, spin-polarised): 87 s to 1.7 min each on 16 vCPUs (AMD EPYC).", "PBEsol+U single point, 7 runs (18 atoms, 18 k-points, spin-polarised): 9 to 17 s each on 4 vCPUs (AMD EPYC), summing to 93 s.", "PBEsol+U search for the lowest filling of the orbitals (18 atoms, 18 k-points, spin-polarised, light settings): 39 s on 4 vCPUs (AMD EPYC).", "r²SCAN single point with band energies, 2 runs (18 atoms, bands at 1 k-point, spin-polarised): 13 s (48 k-points) and 24 s (144 k-points) on 4 vCPUs (AMD EPYC).", "r²SCAN single point with band energies, 2 runs (108 atoms, spin-polarised, cell with vacuum): 7.8 min (18 k-points, bands at 22 k-points) and 8.0 min (24 k-points, bands at 29 k-points) on 16 vCPUs (AMD EPYC).", "HSE06 single point, 3 runs (spin-polarised, cell with vacuum): from 14 min (72 atoms, 8 k-points) to 16 min (36 atoms, 25 k-points) on 16 vCPUs (AMD EPYC), summing to 45 min.", "HSE06 single point, with its SCF unconverged (54 atoms, 15 k-points, spin-polarised, cell with vacuum): 10 min on 16 vCPUs (AMD EPYC).", "HSE06 single point, unfinished (54 atoms, 15 k-points, spin-polarised, cell with vacuum): 6.7 h on 16 vCPUs (AMD EPYC).", "Together these used 152 vCPU-hours.", "These runs were for 4 cuts of its faces together."]}}